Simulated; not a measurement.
{"formula": "FeRh2Cu", "space_group": "Fm-3m", "property": "magnetocrystalline anisotropy and orbital moments", "method": {"name": "r²SCAN with spin–orbit coupling, in the projected form, by second variation, summed by tetrahedra", "program": "dft", "known_error": "On 20 ferromagnetic metals in our tests, given their measured structures and orders, it had the measured easy direction for 16 and the anisotropy constant within a factor of two for 10, but another order can reverse its sign. r²SCAN has no unique form for spins that can tilt. On 60 random magnets with small cells, in the DFT code but with smearing, older PAW data and coarser k-meshes, the spin–orbit part in its multicollinear form, which we trust less, differed from the projected form's by a median of 21%, and had the other sign for 6. In the projected form, second variation came within 10% of self-consistent runs for 56 of the 58 of those that had both."}, "notes": ["The anisotropy is for 0 K, and includes the dipolar energy. We haven't tested the orbital moments against measurements.", "The remaining notes are on the crystal's structure and ground state.", "r²SCAN puts the magnetic metals Cr, Fe and Co too low in energy beside many of their compounds, so one that has been made can seem unstable, most of all where that element is among its competing phases.", "r²SCAN can give a metal moments that are too large, or that the real one lacks, and can choose the wrong order."], "caution": "The crystal's structure or ground state is in some doubt; see the notes after the results.", "values": {"anisotropy_constant_MJ_per_m3": 0.5, "anisotropy_energy_meV_per_magnetic_atom": 0.16, "easy_axis": "[1 1 −1]", "direction_is_clear_of_the_k_point_error": true, "orbital_moments_μB": {"spins along [1 1 −1]": {"Fe": 0.058, "Rh": 0.033}, "spins along [1 −1 0]": {"Fe": 0.058, "Rh": 0.04}}}, "structure": {"cell": {"a": 5.921}, "sites": [["Fe", "4a", 0, 0, 0], ["Rh", "8c", 0.25, 0.25, 0.25], ["Cu", "4b", 0.5, 0.5, 0.5]], "relaxed_in": "r²SCAN", "starting_structure": "a calculated one from the Alexandria database"}, "ground_state": {"method": "r²SCAN", "program": "dft", "energy_above_hull_meV_per_atom": 53, "magnetic_order": "antiferromagnetic"}, "notes_on_the_results": {"notes": ["In the calculated order, spins are opposed in 1/4 of the Fe–Fe pairs at 4.19 Å and in half at 5.92 Å. The real crystal's pattern can be another.", "Spin–orbit coupling is added to the collinear state by second variation. In r²SCAN the spin moments within atomic spheres are Fe ±3.36; Rh ±0.79 and ±0.38; Cu ±0.05 and 0.00 μB. The magnetic atoms are taken to be those of Fe.", "The easy axis is [1 1 −1]. Spins at right angles to it, along [1 −1 0], cost 0.163 meV per magnetic atom more, so K = 0.50 MJ/m³, to within about 0.11 from the k-points and how they are summed. The order has less symmetry than the crystal, and this is for the domain whose spins are reversed by the shortest step along [1 1 −2] and kept by that along [112].", "In meV per magnetic atom, the energy along [1 −1 0] less that along [1 1 −1] is made of +0.368 from spin–orbit coupling in second variation with smearing, −0.072 from removing the smearing and −0.134 from the dipolar fields between the atoms (without a sample's shape). Half the change in each element's spin–orbit energy is Fe +0.036, Rh +0.267, Cu +0.068. That splits what two elements cause together equally between them, and would add up to the first part if second order were exact.", "Orbital moments are means over a site's atoms, projected on orthogonalised (Löwdin) atomic orbitals, in second variation, and positive where parallel to the atom's spin.", "The dipolar part is summed over the spin density of the run without spin–orbit coupling. It leaves out each atom's field on itself, taking an atom to be all the points that lie nearest to it.", "In its projected form, r²SCAN sees the spin density only along the direction that is being tested, so a tilt of the spins away from that direction has no exchange field.", "The finest k-mesh has 5,292 points. The directions' energies are summed on it by tetrahedra, which have no smearing but converge more slowly with the k-mesh. The density, the spin and orbital moments and the elements' shares have a Gaussian smearing of 0.1 eV. The PAW data and the cutoff, of 561 eV, are the defaults of the DFT code.", "The remaining notes are on the crystal's structure and ground state.", "In its magnetic order, a distortion shifts atoms by up to 0.03 Å, which is averaged out in the structure that is given.", "The ground state leaves out spin–orbit coupling, which is strong on Rh, and can change or remove the moments, and with them the order and any gap."]}, "run_times": {"this_property": ["r²SCAN single point (16 atoms, 196 k-points, spin-polarised): 86 s on 4 vCPUs (Intel Xeon).", "NumPy and SciPy, dipolar sum over the spin density: 19 s on 4 vCPUs (Intel Xeon).", "r²SCAN single point with force-theorem magnetic anisotropy, continued from the converged state, 3 runs (16 atoms, 196 k-points, spin-polarised): from 4.5 min to 34 min (5,292-point k-mesh for the non-self-consistent bands) on 4 vCPUs (Intel Xeon), summing to 52 min.", "Together these used 3.6 vCPU-hours."]}}